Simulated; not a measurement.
{"material": "ZrO2 with Mg on 3.12% of the cation sites and compensating vacancies on 1.56% of the O sites, as a (001) film at -2% biaxial strain", "series": ["Fluorite oxides with 1 Mg on cation sites and 1 anion vacancy, in a cell of 32 formula units, as a (001) film at -2% strain: the host changes", "ZrO2 with 1 X on cation sites and 1 anion vacancy, in a cell of 32 formula units, as a (001) film at -2% strain: the element X changes", "ZrO2 with 1 Mg on cation sites and 1 anion vacancy, in a cell of 32 formula units, as a (001) film: the strain changes", "ZrO2 with n Mg on cation sites and n anion vacancies, in a cell of 32 formula units, as a (001) film at -2% strain: the number n changes"], "method": "Plane-wave PAW DFT in our DFT code, with static nuclei, in a neutral periodic cell of 32 formula units, Zr31MgO63. Structures were searched with the learned potential PET-MAD, which also proposed the steps, and relaxed on r²SCAN+rVV10's forces at the k-point (¼, ¼, ¼). Values in r²SCAN, PBEsol and LDA are each relaxed again in that functional, on its own lattice, and HSE06's are single points on the r²SCAN+rVV10 structures. Energies, gaps and charges are taken on four k-points that include Γ, after a search for lower electronic states, which also tries spin in the main method, and in the others if the gap is narrow. A gap is between the last filled and the first empty level there, a defect's included. The smooth cutoff is centred at 570 eV, or 510 eV in HSE06. The film is a bulk cell with no surfaces, whose plane is held at this strain from the same composition's stress-free polar phase (positive is tensile). It can stretch and shear out of that plane. The polar phase's long axis is a, its polar and spacer layers alternate along b, and its polar axis is c. Space groups are those of the pure oxides. The starting state was tested for a plateau by relaxing its atoms further, towards 0.001 eV/Å, and then its cell if they moved, and any fall of over 0.5 meV per formula unit was kept. The reversed states and any minimum on a route weren't tested so. The cations are in one fixed quasi-random arrangement. Coordinations are Hoppe's effective ones, with their weighted bond lengths. The dopants' and vacancies' sites aren't searched again in the reversed state, so it can differ in energy. Uniform reversal is a climbing elastic band on which the rows of anions along c are held in step, as is the ions' net shift along a and b. The atoms are otherwise free. A barrier is its top over the starting state. That top wasn't tested for a second unstable direction, so a lower way may lie beside it. The polarisation is half the charge that a reversal moves along c, by Berry phases. Those phases, and the images' and the reversed state's energies, are at (¼, ¼, ¼). The steepest slope is the field along c at which the band's own path would run downhill throughout. Nothing is relaxed in a field, so it only estimates the intrinsic coercive field. Real films switch by nuclei and moving walls, at lower fields. The free path holds no atoms, and its barrier depends on the cell's size. It was searched with PET-MAD, on which its way between the saddles rests. The other methods have only the saddle that is highest in the main one.", "known_errors": ["The checks against measurements give mean differences, for r²SCAN+rVV10 unless another method is named. Our marks were set beforehand. A value's is in brackets, and changes between compositions or stresses have to be within 50% of their size, with 80% going the right way.", "The polarisation by the tetragonal route, against spontaneous ones inferred from Y-doped HfO2 films: 12% off on 3 values (mark 20%). This met our marks.", "That polarisation, against √3 times the remanent one of (111) HfO2 films with Ce, Y or Zr: 2.1 times as large on 5 values (mark 20%); the changes are 46% off; 2 of 2 go the right way. This missed our marks. A remanent value counts only the part of a film that is polar and switches.", "The steepest slope of a uniform reversal's energy against its polarisation, on the route where it's least, against the coercive fields along c of (111) HfO2 films with Ce, Y or Zr: 7.7 times as large on 5 values (mark 50%). This missed our marks. Films switch by nuclei and moving walls.", "Barriers have no measured values. Other dopants weren't checked, nor the effects of vacancies or strain.", "VASP's r²SCAN+rVV10 differs by 4% on 22 barriers (of 74 meV per formula unit on average).", "In undoped crystals, on 24 barriers (of 106 meV per formula unit on average), the differences from the RPA are 5% for r²SCAN+rVV10, 7% for r²SCAN, 5% for PBEsol, 9% for LDA and 12% for HSE06.", "The free path is searched twice, the second time harder, and the lower sound one is kept. ", "Our DFT code warns that the Berry phases' mesh is coarse, but 2×2×4 k-points changed 15 polarisations by 0.3% at most.", "Another quasi-random arrangement of the dopants changed 48 uniform barriers by 11% on average, and 37 meV per formula unit at most."], "doubts": ["Some of these results are doubtful; see the notes after them."], "starting_state": {"r²SCAN+rVV10": {"a_b_c_A": [5.156, 4.957, 5.162], "angles_deg": [89.9, 90.2, 90.0], "volume_per_cation_site_A3": 32.98, "by_element": {"Mg": {"coordination": 5.7, "bond_A": 2.096, "bader_charge_e": 1.76}, "Zr": {"coordination": 6.7, "bond_A": 2.128, "bader_charge_e": 2.68}, "O": {"coordination": 3.4, "bond_A": 2.125, "bader_charge_e": -1.35}}, "mean_anion_shifts_from_fluorite_A": {"tetragonal_along_a": 0.332, "polar_along_c": 0.29, "antipolar_along_c": 0.287}, "mean_stress_in_the_plane_GPa": -9.4}, "gap_eV": {"r²SCAN+rVV10": 4.03, "HSE06": 5.18}}, "uniform_reversal": {"by the tetragonal structure": {"motion": "The threefold oxygens go back through their fluorite sites, and the same layers end polar.", "barrier_meV_per_formula_unit": {"r²SCAN+rVV10": 33.8, "r²SCAN": 33.8, "PBEsol": 31.1, "HSE06": 31.4}, "polarisation_uC_per_cm2": {"r²SCAN+rVV10": 55.6, "r²SCAN": 54.3, "PBEsol": 56.0, "LDA": 56.4}, "steepest_slope_as_a_field_there_and_back_MV_per_cm": {"r²SCAN+rVV10": [8.9, 7.4], "r²SCAN": [8.9, 7.3], "PBEsol": [8.3, 7.0], "LDA": [8.8, 9.2]}, "reversed_state's_energy_meV_per_formula_unit": {"r²SCAN+rVV10": 10.0, "r²SCAN": 9.7, "PBEsol": 9.0, "LDA": 9.1}, "r²SCAN+rVV10": {"tetragonal_minimum": "yes", "anions'_mean_travel_against_the_cations_A": 0.57, "effective_charge_of_an_anion_over_that_travel_e": -2.04, "images": {"charge_switched_uC_per_cm2": [0.0, 7.3, 15.7, 26.8, 33.2, 42.4, 55.2, 67.8, 78.3, 86.8, 96.5, 104.1, 111.2], "energy_meV_per_formula_unit": [0.0, 6.4, 21.4, 31.4, 27.9, 16.1, 6.2, 15.8, 29.2, 33.7, 26.9, 15.6, 10.0], "largest_force_left_eV_per_A": 0.03}}, "top": {"r²SCAN+rVV10": {"a_b_c_A": [5.156, 4.957, 5.155], "angles_deg": [90.0, 89.8, 90.0], "volume_per_cation_site_A3": 32.94, "by_element": {"Mg": {"coordination": 5.7, "bond_A": 2.094, "bader_charge_e": 1.77}, "Zr": {"coordination": 6.5, "bond_A": 2.126, "bader_charge_e": 2.69}, "O": {"coordination": 3.3, "bond_A": 2.125, "bader_charge_e": -1.35}}, "mean_anion_shifts_from_fluorite_A": {"tetragonal_along_a": 0.276, "polar_along_c": -0.147, "antipolar_along_c": -0.12}, "mean_stress_in_the_plane_GPa": -9.8}, "gap_eV": {"r²SCAN+rVV10": 4.28, "HSE06": 5.4}}}, "with the layers changing roles": {"motion": "The spacer layers turn polar as the polar ones turn into spacers. Halfway is the Pbcn structure, or the tetragonal one where the antipolar shift vanishes.", "barrier_meV_per_formula_unit": {"r²SCAN+rVV10": 48.3, "r²SCAN": 46.8, "PBEsol": 45.1, "HSE06": 44.2}, "polarisation_uC_per_cm2": {"r²SCAN+rVV10": 56.0, "r²SCAN": 54.4, "PBEsol": 56.1, "LDA": 56.7}, "steepest_slope_as_a_field_there_and_back_MV_per_cm": {"r²SCAN+rVV10": [8.9, 7.2], "r²SCAN": [8.9, 6.9], "PBEsol": [8.4, 6.6], "LDA": [11.5, 9.0]}, "reversed_state's_energy_meV_per_formula_unit": {"r²SCAN+rVV10": 25.6, "r²SCAN": 25.0, "PBEsol": 25.2, "LDA": 26.8}, "antipolar_shift_near_halfway_A": {"r²SCAN+rVV10": 0.0, "r²SCAN": 0.0, "PBEsol": 0.0, "LDA": 0.0}, "r²SCAN+rVV10": {"anions'_mean_travel_against_the_cations_A": 0.573, "effective_charge_of_an_anion_over_that_travel_e": -2.05, "images": {"charge_switched_uC_per_cm2": [0.0, 11.5, 22.6, 33.1, 42.4, 49.1, 54.7, 60.5, 68.5, 78.2, 89.2, 100.3, 112.1], "energy_meV_per_formula_unit": [0.0, 13.9, 30.6, 29.4, 18.2, 10.7, 8.4, 10.5, 20.7, 37.9, 48.2, 38.0, 25.6], "largest_force_left_eV_per_A": 0.03}}, "top": {"r²SCAN+rVV10": {"a_b_c_A": [5.156, 4.957, 5.162], "angles_deg": [90.5, 89.3, 90.0], "volume_per_cation_site_A3": 32.98, "by_element": {"Mg": {"coordination": 5.4, "bond_A": 2.086, "bader_charge_e": 1.77}, "Zr": {"coordination": 6.5, "bond_A": 2.122, "bader_charge_e": 2.69}, "O": {"coordination": 3.3, "bond_A": 2.122, "bader_charge_e": -1.35}}, "mean_anion_shifts_from_fluorite_A": {"tetragonal_along_a": 0.287, "polar_along_c": -0.157, "antipolar_along_c": 0.132}, "mean_stress_in_the_plane_GPa": -10.5}, "gap_eV": {"r²SCAN+rVV10": 4.21, "HSE06": 5.34}}}, "across the cation planes": {"motion": "The threefold oxygens go on through a plane of cations, by the Pbcm structure. That moves charge the opposite way to the other two routes.", "barrier_meV_per_formula_unit": {"r²SCAN+rVV10": 117.8, "r²SCAN": 125.1, "PBEsol": 123.4, "LDA": 127.5, "HSE06": 142.6}, "polarisation_uC_per_cm2": {"r²SCAN+rVV10": 64.0, "r²SCAN": 64.7, "PBEsol": 64.2, "LDA": 65.6}, "steepest_slope_as_a_field_there_and_back_MV_per_cm": {"r²SCAN+rVV10": [13.5, 13.5], "r²SCAN": [14.0, 14.0], "PBEsol": [14.2, 14.2], "LDA": [14.6, 14.6]}, "reversed_state's_energy_meV_per_formula_unit": {"r²SCAN+rVV10": 0.0, "r²SCAN": 0.0, "PBEsol": -0.1, "LDA": -0.1}, "r²SCAN+rVV10": {"anions'_mean_travel_against_the_cations_A": 0.69, "effective_charge_of_an_anion_over_that_travel_e": -1.94, "images": {"charge_switched_uC_per_cm2": [0.0, 8.2, 18.3, 31.4, 46.8, 63.9, 81.1, 96.6, 109.6, 119.7, 127.9], "energy_meV_per_formula_unit": [0.0, 7.2, 28.8, 64.4, 101.2, 117.6, 101.1, 64.3, 28.7, 7.2, 0.0], "largest_force_left_eV_per_A": 0.06}}, "top": {"r²SCAN+rVV10": {"a_b_c_A": [5.156, 4.957, 5.111], "volume_per_cation_site_A3": 32.66, "by_element": {"Mg": {"coordination": 5.0, "bond_A": 2.005, "bader_charge_e": 1.76}, "Zr": {"coordination": 5.9, "bond_A": 2.103, "bader_charge_e": 2.67}, "O": {"coordination": 3.0, "bond_A": 2.089, "bader_charge_e": -1.34}}, "mean_anion_shifts_from_fluorite_A": {"tetragonal_along_a": 0.354, "polar_along_c": 0.629, "antipolar_along_c": 0.629}, "mean_stress_in_the_plane_GPa": -7.7}, "gap_eV": {"r²SCAN+rVV10": 3.88, "HSE06": 4.98}}}}, "easiest_uniform_route": {"r²SCAN+rVV10": "by the tetragonal structure", "r²SCAN": "by the tetragonal structure", "PBEsol": "by the tetragonal structure", "HSE06": "by the tetragonal structure"}, "lowest_free_path_found": {"search": "PET-MAD relaxed 14 paths, towards 3 reversed states. The one that was kept, by its r²SCAN+rVV10 top, began as the route across the cation planes, taken by single rows of oxygen. It has 6 high summits in PET-MAD, of which r²SCAN+rVV10 refined 1.", "barrier_meV_per_formula_unit": {"r²SCAN+rVV10": 26.3, "r²SCAN": 27.0, "PBEsol": 25.8, "HSE06": 30.3}, "PET-MAD": {"deepest_well_on_the_way_under_both_polar_states_meV_per_formula_unit": 35}, "r²SCAN+rVV10": {"barrier_eV_per_cell": 0.84, "barrier_over_the_lowest_uniform_one": 0.78, "rows_of_oxygen_at_the_top": {"under a fifth of the way": 0, "on their way": 1, "over four fifths of the way": 7}}, "top": {"r²SCAN+rVV10": {"a_b_c_A": [5.156, 4.957, 5.168], "angles_deg": [91.4, 90.1, 90.0], "volume_per_cation_site_A3": 33.01, "by_element": {"Mg": {"coordination": 5.4, "bond_A": 2.075, "bader_charge_e": 1.76}, "Zr": {"coordination": 6.6, "bond_A": 2.124, "bader_charge_e": 2.68}, "O": {"coordination": 3.4, "bond_A": 2.12, "bader_charge_e": -1.35}}, "mean_anion_shifts_from_fluorite_A": {"tetragonal_along_a": 0.295, "polar_along_c": 0.907, "antipolar_along_c": 0.904}, "mean_stress_in_the_plane_GPa": -8.7}, "gap_eV": {"r²SCAN+rVV10": 4.03, "HSE06": 5.18}}}, "changes": {"from": "ZrO2 with Mg on 3.12% of the cation sites and compensating vacancies on 1.56% of the O sites, as a (001) film at 0% biaxial strain", "the barrier to uniform reversal by the tetragonal structure, in meV per formula unit": {"r²SCAN+rVV10": 1.3, "r²SCAN": 1.4, "PBEsol": -1.0, "LDA": -3.0, "HSE06": -0.8, "methods_agree_on_the_sign": "too close to tell"}, "the barrier to uniform reversal with the layers changing roles, in meV per formula unit": {"r²SCAN+rVV10": 7.6, "r²SCAN": 8.6, "PBEsol": 5.2, "HSE06": 6.5, "methods_agree_on_the_sign": "yes"}, "the barrier to uniform reversal across the cation planes, in meV per formula unit": {"r²SCAN+rVV10": -9.4, "r²SCAN": -13.5, "PBEsol": -8.1, "LDA": -1.3, "HSE06": -14.9, "methods_agree_on_the_sign": "too close to tell"}, "the barrier on the lowest free path found, in meV per formula unit": {"r²SCAN+rVV10": -3.6, "r²SCAN": -3.5, "PBEsol": -1.9, "LDA": -1.9, "HSE06": -2.8, "methods_agree_on_the_sign": "too close to tell", "note": "The other case's record lists a doubt on this."}, "the polarisation that reverses by the tetragonal structure, in μC/cm²": {"r²SCAN+rVV10": 6.2, "r²SCAN": 6.8, "PBEsol": 5.9, "LDA": 4.7, "methods_agree_on_the_sign": "yes"}, "the polarisation that reverses across the cation planes, in μC/cm²": {"r²SCAN+rVV10": -1.6, "r²SCAN": -2.2, "PBEsol": -1.2, "LDA": 0.1, "methods_agree_on_the_sign": "too close to tell"}}, "r²SCAN+rVV10_structure_at_the_top_by_the_tetragonal_structure": {"cell_A": [[10.312, 0.0, 0.0], [0.0, 9.915, 0.0], [0.031, 0.004, 10.31]], "fractional_positions": {"Mg": "0.9938 0.0178 0.0437", "Zr": "0.9900 0.0053 0.5309; 0.0072 0.2402 0.2783; 0.0110 0.2356 0.7857; 0.9892 0.5071 0.0298; 0.9948 0.4946 0.5190; 0.0094 0.7528 0.2739; 0.0193 0.7322 0.7621; 0.2549 0.0037 0.2741; 0.2595 0.0072 0.7846; 0.2372 0.2439 0.0297; 0.2379 0.2457 0.5312; 0.2540 0.5060 0.2785; 0.2647 0.5069 0.7834; 0.2334 0.7517 0.0289; 0.2462 0.7503 0.5253; 0.4915 0.0073 0.0295; 0.4878 0.0083 0.5280; 0.5049 0.2466 0.2770; 0.5083 0.2511 0.7787; 0.4881 0.5093 0.0340; 0.4903 0.5042 0.5260; 0.5078 0.7462 0.2816; 0.5160 0.7459 0.7795; 0.7586 0.0039 0.2715; 0.7457 0.0120 0.7674; 0.7449 0.2406 0.0253; 0.7413 0.2515 0.5222; 0.7567 0.5049 0.2782; 0.7633 0.5071 0.7777; 0.7400 0.7450 0.0350; 0.7489 0.7490 0.5271", "O": "0.1416 0.1230 0.1587; 0.1056 0.1138 0.4041; 0.1396 0.1088 0.6536; 0.1111 0.1094 0.9074; 0.0821 0.3620 0.1281; 0.1553 0.3640 0.3836; 0.0787 0.3491 0.6260; 0.1696 0.3517 0.8707; 0.1375 0.6169 0.1482; 0.1067 0.6178 0.3976; 0.1470 0.6125 0.6497; 0.1132 0.6074 0.8980; 0.0918 0.8669 0.1310; 0.1634 0.8592 0.3756; 0.0899 0.8533 0.6172; 0.1501 0.8559 0.8699; 0.3901 0.1379 0.1491; 0.3538 0.1361 0.3994; 0.3890 0.1400 0.6509; 0.3602 0.1412 0.9014; 0.3321 0.3961 0.1251; 0.4078 0.3923 0.3757; 0.3316 0.3961 0.6254; 0.4203 0.4009 0.8756; 0.3866 0.6409 0.1527; 0.3575 0.6347 0.3991; 0.3985 0.6395 0.6504; 0.3619 0.6444 0.9017; 0.3387 0.8952 0.1231; 0.4105 0.8901 0.3811; 0.3378 0.8948 0.6287; 0.4178 0.8968 0.8737; 0.6397 0.1126 0.1468; 0.6050 0.1152 0.3961; 0.6371 0.1233 0.6450; 0.6064 0.1151 0.8973; 0.5831 0.3547 0.1222; 0.6549 0.3631 0.3777; 0.5839 0.3640 0.6275; 0.6728 0.3526 0.8692; 0.6357 0.6137 0.1553; 0.6086 0.6188 0.4051; 0.6489 0.6228 0.6536; 0.6136 0.6126 0.9039; 0.5875 0.8586 0.1283; 0.6639 0.8592 0.3773; 0.5964 0.8707 0.6318; 0.6788 0.8585 0.8784; 0.8855 0.1448 0.1543; 0.8558 0.1296 0.4022; 0.8868 0.1350 0.6502; 0.8613 0.1112 0.8995; 0.8282 0.4007 0.1179; 0.9036 0.3845 0.3757; 0.8313 0.3943 0.6229; 0.9173 0.3918 0.8763; 0.8883 0.6382 0.1508; 0.8568 0.6320 0.3989; 0.8987 0.6268 0.6430; 0.8673 0.6559 0.8945; 0.8416 0.8940 0.1198; 0.9077 0.8855 0.3872; 0.8526 0.8780 0.6565"}}, "notes_on_the_results": {"doubts": ["In PET-MAD the free path passes through a structure 35 meV per formula unit below both polar states. The barrier that is given counts from the start, and the climb out of that structure is larger."]}, "run_times": ["tighter r²SCAN+rVV10 relaxations of the phases in our DFT code, 6 runs (95 atoms): 39 to 152 s each on 8 vCPUs (AMD EPYC, Intel Xeon).", "one route's r²SCAN+rVV10 relaxations and elastic bands in our DFT code, with starts and steps from PET-MAD, 3 runs (95 atoms): 601 to 1,503 s each on 8 vCPUs (Intel Xeon).", "a search for paths with PET-MAD, and its r²SCAN+rVV10 saddles in our DFT code, 2 runs (95 atoms): 809 to 2,247 s each on 16 vCPUs (AMD EPYC, Intel Xeon).", "r²SCAN+rVV10 single points in our DFT code, with a search for lower electronic states and Bader charges (95 atoms): 1,272 s on 8 vCPUs (Intel Xeon).", "the phases, bands and saddle relaxed again in r²SCAN, in our DFT code, with steps from PET-MAD (95 atoms): 1,850 s on 8 vCPUs (Intel Xeon).", "tighter r²SCAN relaxations of the phases in our DFT code (95 atoms): 227 s on 8 vCPUs (Intel Xeon).", "r²SCAN single points in our DFT code, with a search for lower electronic states (95 atoms): 1,566 s on 8 vCPUs (Intel Xeon).", "the phases, bands and saddle relaxed again in PBEsol, in our DFT code, with steps from PET-MAD (95 atoms): 1,036 s on 8 vCPUs (Intel Xeon).", "tighter PBEsol relaxations of the phases in our DFT code (95 atoms): 199 s on 8 vCPUs (Intel Xeon).", "PBEsol single points in our DFT code, with a search for lower electronic states (95 atoms): 363 s on 8 vCPUs (Intel Xeon).", "the phases, bands and saddle relaxed again in LDA, in our DFT code, with steps from PET-MAD (95 atoms): 1,270 s on 8 vCPUs (Intel Xeon).", "tighter LDA relaxations of the phases in our DFT code (95 atoms): 152 s on 8 vCPUs (Intel Xeon).", "LDA single points in our DFT code, with a search for lower electronic states (95 atoms): 140 s on 8 vCPUs (Intel Xeon).", "HSE06 single points in our DFT code, with a search for lower electronic states (95 atoms): 2,629 s on 16 vCPUs (AMD EPYC).", "r²SCAN+rVV10 single points in our DFT code, with a search for lower electronic states and Berry phases (95 atoms): 1,865 s on 8 vCPUs (AMD EPYC).", "r²SCAN single points in our DFT code, with a search for lower electronic states and Berry phases (95 atoms): 2,057 s on 8 vCPUs (Intel Xeon).", "PBEsol single points in our DFT code, with a search for lower electronic states and Berry phases (95 atoms): 523 s on 8 vCPUs (Intel Xeon).", "LDA single points in our DFT code, with a search for lower electronic states and Berry phases (95 atoms): 349 s on 8 vCPUs (Intel Xeon)."]}